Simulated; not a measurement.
{"material": "amorphous Si₇₀B₃₀ oxide", "family": "silicate glasses and oxynitrides", "design": {"base": "Si", "second": "B", "second_percent": 30, "third": null, "third_percent": 0, "fourth": null, "fourth_percent": 0, "nitrogen": 0}, "nominal_atomic_percent": {"B": 10.53, "O": 64.91, "Si": 24.56}, "method": "One cell of this glass, which learned potentials quenched from the melt and DFT then relaxed. One cell's values scatter about the glass's. Springs kept the hot anions from pairing. So fast a quench leaves more disorder than a real glass has, and the composition may really crystallise or unmix. VASP then calculated the cells in r²SCAN+rVV10 at one k-point, without spin. A cell counts as relaxed if no force is over 0.15 eV/Å. A learned potential proposes how the ions follow a strain or a field, and directions in which it slides are pinned. That can leave one cell's modulus a fifth too high. The moduli are Voigt's averages, an upper bound. Neighbours are counted within 1.32 times the cation's usual distance to its three nearest anions, and their means are over the cations. The mean bond length averages each kind of bond's median. The formation energy is from the elements' crystals and molecules, whose runs had their own cutoff and k-meshes, with no correction. The electrons' responses are plain r²SCAN's. The spectrum is of independent electrons on a finer mesh, with the empty bands raised by HSE06's shift. Tauc's line is fitted where α is 30,000 to 200,000 per cm, and no gap is given where it ends well below the cells' lowest transitions. The index is at 633 nm, from ε∞ in a finite field, with that spectrum's dispersion.", "check_against_measurements": {"summary": "Against measurements on dense films and bulk glasses of oxides and oxynitrides, this method's mean error, and its root-mean-square error in a change, were: density 1% low and 5% (45 cases); Young's modulus 18% low and 21% (29 cases); index 1% high and 3% (34 cases); dielectric constant κ 3% low and 37% (76 cases); Tauc gap 13% low and 23% (31 cases, and 1 with no value). Over amorphous materials of all sorts, they were 1% high and 2% for 50 bond lengths, and 1% high and 13% for 53 coordination numbers. No formation energy or thermal conductivity was compared.", "properties": {"density": {"bar": "met", "least_change_taken_as_resolved": "12%"}, "Young's modulus": {"bar": "missed, with an error in a change of 21% (23% among films), against a bar of 11% and 64% for predicting no change", "least_change_taken_as_resolved": "26%"}, "refractive index": {"bar": "missed, with an error in a change of 4.1% among films, against a bar of 3.5% and 19% for predicting no change", "least_change_taken_as_resolved": "7%"}, "dielectric constant κ": {"bar": "missed, with an error in a change of 37% (45% among films), against a bar of 15% and 90% for predicting no change", "least_change_taken_as_resolved": "57%"}, "Tauc gap": {"bar": "missed, with an error in a change of 23%, against a bar of 9% and 39% for predicting no change", "least_change_taken_as_resolved": "26%"}, "mean bond length": {"bar": "missed, with an error in a change of 2.7% among films, against a bar of 2% and 22% for predicting no change", "least_change_taken_as_resolved": "4%"}, "mean coordination number": {"bar": "missed, with an error in a change of 13% (15% among films), against a bar of 10% and 69% for predicting no change", "least_change_taken_as_resolved": "17%"}}}, "atoms_in_the_cell": {"B": 12, "O": 66, "Si": 24}, "density_g_per_cm3": 2.15, "youngs_modulus_gpa": 58.035, "mean_coordination": 3.639, "mean_bond_length_angstrom": 1.55, "formation_energy_ev_per_atom": -2.848, "bulk_modulus_gpa": 31.424, "shear_modulus_gpa": 24.34, "failures": [], "structure_from_the_learned_potential": {"cubic_cell_side_angstrom": 11.261, "positions_angstrom": {"B": [[0.111, 0.3, 4.967], [10.937, 7.99, 9.354], [0.067, 9.163, 5.371], [5.093, 7.019, 7.306], [5.534, 2.843, 0.616], [5.58, 6.521, 2.932], [7.807, 0.569, 10.713], [8.992, 8.345, 5.71], [0.802, 10.193, 9.749], [1.692, 6.428, 8.973], [1.638, 1.22, 9.457], [1.616, 9.01, 0.665]], "O": [[7.698, 6.29, 8.658], [5.647, 5.342, 3.62], [9.182, 3.707, 1.147], [4.599, 0.597, 5.668], [3.826, 10.214, 3.638], [0.815, 7.911, 0.761], [7.894, 8.092, 4.954], [9.103, 7.947, 7.009], [4.703, 5.845, 7.852], [5.363, 5.904, 10.399], [5.732, 1.998, 11.015], [5.728, 9.538, 5.354], [3.54, 0.516, 1.553], [8.714, 1.307, 0.177], [8.879, 1.902, 7.321], [0.139, 9.241, 9.053], [0.85, 3.332, 2.794], [7.282, 10.696, 0.019], [3.351, 4.183, 3.136], [1.701, 5.925, 7.711], [9.987, 9.052, 5.114], [5.751, 7.693, 3.57], [0.988, 1.113, 1.381], [2.593, 9.227, 1.587], [5.501, 10.745, 7.804], [1.852, 5.664, 5.15], [0.811, 0.179, 9.169], [7.634, 0.877, 9.391], [6.067, 0.213, 3.541], [5.359, 3.765, 1.508], [0.79, 1.005, 4.018], [4.76, 8.198, 7.923], [2.553, 1.096, 10.463], [9.471, 4.924, 10.086], [3.809, 3.939, 9.33], [1.651, 5.409, 1.394], [5.541, 2.762, 3.947], [1.63, 2.388, 8.736], [7.225, 8.886, 8.559], [10.2, 0.74, 5.476], [2.962, 3.757, 6.85], [9.99, 1.672, 2.525], [2.823, 6.365, 9.744], [5.8, 7.0, 6.145], [0.479, 6.89, 3.162], [0.83, 8.038, 5.49], [6.309, 1.909, 7.33], [5.329, 6.514, 1.6], [0.665, 10.376, 5.367], [7.655, 5.725, 0.55], [6.767, 8.09, 0.087], [9.418, 4.859, 7.423], [1.433, 9.947, 10.941], [2.712, 3.0, 0.949], [9.53, 3.376, 5.226], [0.519, 6.932, 9.452], [7.749, 1.552, 4.933], [0.431, 3.95, 6.513], [9.583, 7.844, 9.521], [5.19, 9.752, 1.407], [3.872, 1.562, 7.996], [5.148, 9.629, 10.071], [7.452, 2.098, 2.338], [10.478, 5.883, 5.223], [7.59, 3.582, 8.879], [10.309, 6.045, 1.076]], "Si": [[7.594, 2.062, 8.295], [3.782, 10.241, 2.018], [6.289, 6.557, 0.302], [5.028, 10.76, 4.563], [5.668, 9.369, 8.569], [9.16, 5.132, 0.399], [8.376, 7.761, 8.443], [9.104, 1.888, 5.724], [6.294, 8.068, 5.039], [6.727, 1.669, 3.707], [3.098, 2.94, 8.257], [6.115, 9.584, 0.106], [2.134, 4.023, 2.071], [1.793, 4.816, 6.54], [4.951, 3.986, 3.095], [0.592, 6.623, 4.737], [5.075, 0.888, 7.189], [8.537, 4.888, 8.764], [10.248, 4.53, 6.096], [0.321, 1.795, 2.695], [2.463, 1.404, 0.759], [4.186, 5.524, 9.361], [8.835, 2.185, 1.514], [0.497, 6.549, 1.584]]}}, "structure_relaxed_by_dft": {"cubic_cell_side_angstrom": 11.284, "positions_angstrom": {"B": [[0.115, 0.302, 4.971], [10.945, 8.009, 9.38], [0.073, 9.175, 5.374], [5.093, 7.037, 7.321], [5.554, 2.844, 0.615], [5.605, 6.537, 2.931], [7.818, 0.576, 10.737], [9.013, 8.357, 5.75], [0.791, 10.214, 9.771], [1.687, 6.433, 8.985], [1.649, 1.221, 9.479], [1.62, 9.027, 0.667]], "O": [[7.71, 6.304, 8.677], [5.658, 5.353, 3.619], [9.175, 3.727, 1.147], [4.611, 0.599, 5.681], [3.836, 10.238, 3.646], [0.832, 7.916, 0.772], [7.908, 8.099, 5.004], [9.131, 7.962, 7.051], [4.705, 5.859, 7.869], [5.369, 5.919, 10.416], [5.741, 2.002, 11.032], [5.749, 9.563, 5.352], [3.551, 0.527, 1.568], [8.718, 1.321, 0.184], [8.887, 1.902, 7.333], [0.105, 9.27, 9.086], [0.863, 3.339, 2.791], [7.293, 10.723, 0.019], [3.369, 4.185, 3.131], [1.692, 5.927, 7.721], [10.007, 9.065, 5.152], [5.793, 7.707, 3.57], [0.998, 1.121, 1.376], [2.603, 9.258, 1.584], [5.508, 10.761, 7.813], [1.854, 5.658, 5.158], [0.82, 0.181, 9.187], [7.646, 0.888, 9.414], [6.075, 0.222, 3.549], [5.386, 3.762, 1.513], [0.783, 1.012, 4.014], [4.778, 8.21, 7.961], [2.567, 1.091, 10.486], [9.486, 4.929, 10.099], [3.822, 3.943, 9.349], [1.661, 5.417, 1.392], [5.562, 2.772, 3.956], [1.64, 2.4, 8.77], [7.235, 8.905, 8.582], [10.232, 0.748, 5.494], [2.965, 3.761, 6.868], [10.018, 1.688, 2.513], [2.822, 6.362, 9.757], [5.78, 7.027, 6.148], [0.467, 6.875, 3.166], [0.837, 8.045, 5.481], [6.314, 1.909, 7.353], [5.352, 6.527, 1.596], [0.671, 10.392, 5.355], [7.675, 5.756, 0.531], [6.766, 8.114, 0.073], [9.434, 4.867, 7.44], [1.422, 9.96, 10.963], [2.724, 3.005, 0.945], [9.55, 3.379, 5.243], [0.519, 6.96, 9.454], [7.773, 1.545, 4.94], [0.43, 3.951, 6.532], [9.591, 7.85, 9.564], [5.2, 9.781, 1.41], [3.875, 1.562, 8.011], [5.159, 9.672, 10.092], [7.474, 2.105, 2.351], [10.504, 5.891, 5.248], [7.599, 3.591, 8.889], [10.337, 6.048, 1.065]], "Si": [[7.605, 2.067, 8.312], [3.792, 10.268, 2.024], [6.301, 6.577, 0.29], [5.04, 10.784, 4.572], [5.678, 9.393, 8.592], [9.174, 5.148, 0.39], [8.389, 7.779, 8.477], [9.125, 1.886, 5.738], [6.308, 8.086, 5.049], [6.746, 1.674, 3.718], [3.106, 2.944, 8.276], [6.124, 9.613, 0.107], [2.148, 4.03, 2.067], [1.793, 4.817, 6.555], [4.97, 3.993, 3.098], [0.597, 6.621, 4.743], [5.08, 0.887, 7.207], [8.548, 4.898, 8.777], [10.268, 4.534, 6.115], [0.327, 1.803, 2.689], [2.476, 1.406, 0.757], [4.193, 5.53, 9.379], [8.85, 2.201, 1.518], [0.501, 6.553, 1.584]]}}, "run_times": ["melt and quench on the learned potential PET-MAD-S 1.6, 6 runs (97 to 102 atoms): 3,281 to 6,959 s each on 4 vCPUs (AMD EPYC, Intel Xeon).", "r²SCAN+rVV10 relaxation in VASP, 6 runs (97 to 102 atoms): 223 to 383 s each on 16 vCPUs (AMD EPYC, Intel Xeon).", "r²SCAN response to a field in VASP, 4 runs (97 atoms): 559 to 1,445 s each on 16 vCPUs (AMD EPYC, Intel Xeon).", "r²SCAN response to a field in VASP (again, by damped steps, as the Born charges had missed their sum rule), 3 runs (97 atoms): 922 to 2,147 s each on 16 vCPUs (AMD EPYC, Intel Xeon).", "r²SCAN+rVV10 force constants in VASP, 4 runs (97 atoms): 377 to 659 s each on 16 vCPUs (AMD EPYC, Intel Xeon).", "r²SCAN+rVV10 elastic constants in VASP, 5 runs (97 to 102 atoms): 643 to 1,314 s each on 16 vCPUs (AMD EPYC, Intel Xeon).", "HSE06 levels in VASP, 4 runs (97 atoms): 81 to 156 s each on 16 vCPUs (AMD EPYC, Intel Xeon).", "r²SCAN optical spectrum in VASP, 4 runs (97 atoms): 311 to 450 s each on 16 vCPUs (Intel Xeon).", "r²SCAN+rVV10 elastic constants in VASP, with no result: 606 s on 16 vCPUs (Intel Xeon)."]}